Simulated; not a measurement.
{"formula": "MgTa2O6", "space_group": "P321", "property": "electronic permittivity and Born charges", "method": {"name": "HSE06 perturbation theory, with the ions held, on the structure from r²SCAN", "program": "dft", "known_error": "In our tests of HSE06 on 19 crystals without moments, the electronic permittivity was typically 2% from the measured one, and at worst 35% too low."}, "notes": ["The indices and the reflectance, at normal incidence, hold well below the gap and above the vibrations, and the polarisability is by Clausius and Mossotti's relation. A single permittivity is a mean over directions, and the single index and the reflectance follow from the mean electronic permittivity. The principal indices are listed lowest first, and the birefringence is their spread.", "Tensors have x along a and y in the plane of a and b, and a Born tensor is that of the atom at its site's listed position, with a row for each direction of the field. An element's sites are numbered in the structure's order.", "The structure's stability wasn't tested in HSE06.", "The values leave out spin–orbit coupling.", "The remaining notes are on the crystal's structure and ground state.", "In a wide-gap oxide of Ti, V, Nb, Ta, Mo or W, the gap in r²SCAN is typically 0 to 15% below the measured edge of absorption, by our tests."], "values": {"electronic_permittivity": 4.48, "refractive_index": 2.12, "principal_refractive_indices": [2.082, 2.082, 2.187], "birefringence": 0.105, "reflectance_below_the_gap": 0.128, "electronic_polarisability_Å3_per_formula_unit": 12.7, "electronic_permittivity_tensor": [[4.33, 0, 0], [0, 4.33, 0], [0, 0, 4.78]], "born_charges_e": [{"site": "Mg1", "mean": 2.26, "tensor": [[2.27, 0, 0], [0, 2.27, 0], [0, 0, 2.25]]}, {"site": "Mg2", "mean": 2.29, "tensor": [[2.41, 0.13, 0], [-0.13, 2.41, 0], [0, 0, 2.06]]}, {"site": "Ta1", "mean": 6.92, "tensor": [[6.61, 0, 0], [0, 6.36, -0.1], [0, -0.18, 7.78]]}, {"site": "Ta2", "mean": 6.9, "tensor": [[6.2, 0, 0], [0, 6.98, 0.15], [0, -0.15, 7.5]]}, {"site": "O1", "mean": -2.67, "tensor": [[-2.32, 0.66, 1.17], [0.84, -2.76, -1.21], [1.28, -1.42, -2.93]]}, {"site": "O2", "mean": -2.63, "tensor": [[-2.07, -0.71, 0.96], [-0.73, -2.9, 1.28], [0.99, 1.57, -2.93]]}, {"site": "O3", "mean": -2.74, "tensor": [[-2.08, -0.68, -0.79], [-0.56, -3.31, -1.52], [-0.79, -1.74, -2.84]]}]}, "measured": ["Measured on MgTa2O6 (P42/mnm): refractive index 2.18 (along c, direct focusing in a polarizing microscope)."], "structure": {"cell": {"a": 8.681, "c": 4.549}, "sites": [["Mg", "1a", 0, 0, 0], ["Mg", "2d", "1/3", "2/3", 0.4937], ["Ta", "3e", 0.636, 0, 0], ["Ta", "3f", 0.301, 0, 0.5], ["O", "6g", 0.1017, 0.5414, 0.7379], ["O", "6g", 0.1095, 0.8793, 0.7647], ["O", "6g", 0.2109, 0.779, 0.2584]], "relaxed_in": "r²SCAN", "starting_structure": "a calculated one from the Alexandria database"}, "ground_state": {"method": "r²SCAN", "program": "dft", "energy_above_hull_meV_per_atom": 20, "magnetic_order": "none"}, "notes_on_the_results": {"notes": ["The remaining notes are on the crystal's structure and ground state.", "The crystal lies 20 meV per atom above another structure of this formula, one built by analogy with a form of CdTa₂O₆, in space group Pbcn.", "Another structure of this formula, a measured one (COD 2002433) in space group P4_2/mnm, lies 14 meV per atom below the crystal."]}, "run_times": {"this_property": ["HSE06 single point (27 atoms, 16 k-points): 24 s on 16 vCPUs (AMD EPYC).", "HSE06 DFPT permittivity and Born charges with their ground state (27 atoms, 16 k-points, further k-points of its own for the field's response): 95 s on 16 vCPUs (AMD EPYC).", "Together these used 32 vCPU-minutes."]}}